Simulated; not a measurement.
{"formula": "Ba2In2O5", "space_group": "Ima2", "property": "core-level binding energy in X-ray photoemission", "of": {"line": "Ba 3d5/2"}, "method": {"name": "HSE06 without the valence electrons' spin–orbit coupling, with a core electron taken out of one atom in a supercell of 72 atoms, and the valence electrons relaxed (ΔSCF)", "program": "dft", "known_error": "In our tests without moments, this calculation in HSE06 put 15 measured lines of elements past Ti too low by 0.4 to 2.8 eV, and in our runs it put the 3d lines of Ba and Cs about 5 eV below estimates that add r²SCAN's shift to the metal's measured line, so only differences between one element's crystals should be set against measurements."}, "notes": ["The hole leaves the supercell charged. The DFT code adds 0.39 eV for its periodic images, with the electrons' permittivity of 4.0 to 4.4 that it gives in r²SCAN.", "Counted from the valence band's top, an energy tells as much of that top as of the atom's charge, and a spectrum that is counted from the Fermi level would lie higher.", "The energies are the calculation's own, with no measured line to set their scale. In the supercell, the DFT code's search for a lower state of the electrons was off. Satellites, vibrations and surfaces are left out.", "The remaining notes are on the crystal's structure and ground state.", "The gap of an oxide of Zn, Cd, In or tetravalent Sn in r²SCAN is often half the real one."], "caution": "The crystal's structure or ground state is in some doubt; see the notes after the results.", "values": {"binding_energy_from_the_valence_band_top_eV": 773.67, "counted_from": "the valence band's top"}, "structure": {"cell": {"a": 16.709, "b": 6.135, "c": 5.983}, "sites": [["Ba", "8c", 0.1089, 0.0153, 0], ["In", "4a", 0, 0, 0.4952], ["In", "4b", 0.25, 0.5633, 0.0263], ["O", "4b", 0.25, 0.6332, 0.3687], ["O", "8c", 0.0081, 0.7459, 0.2488], ["O", "8c", 0.1371, 0.0537, 0.4742]], "relaxed_in": "r²SCAN", "starting_structure": "a calculated one from the Materials Project"}, "ground_state": {"method": "r²SCAN", "program": "dft", "energy_above_hull_meV_per_atom": 1, "magnetic_order": "none"}, "notes_on_the_results": {"notes": ["The same calculation in plain r²SCAN gives 777.10 eV. Part of that difference is the core's own, and alike in all of the element's crystals.", "The remaining notes are on the crystal's structure and ground state.", "Learned potentials relaxed some other structures of this formula and put them higher, and DFT didn't calculate them, so one may still be lower."]}, "run_times": {"this_property": ["HSE06 single point (18 atoms, 32 k-points): 34 s on 16 vCPUs (AMD EPYC).", "r²SCAN DFPT permittivity and Born charges with their ground state (18 atoms, 64 k-points, 64-point k-mesh for the density and further k-points of its own for the field's response): 94 s on 16 vCPUs (AMD EPYC).", "pydefect, image-charge correction: 1 s on 4 vCPUs (AMD EPYC).", "HSE06 ΔSCF core-level binding energy from a ground state and a spin-polarised core-hole run (72 atoms, 8 k-points): 32 min on 32 vCPUs (AMD EPYC).", "r²SCAN single point (18 atoms, 32 k-points): 7 s on 4 vCPUs (AMD EPYC).", "r²SCAN ΔSCF core-level binding energy from a ground state and a spin-polarised core-hole run (72 atoms, 8 k-points): 2.4 min on 16 vCPUs (AMD EPYC).", "Together these used 18 vCPU-hours."]}}